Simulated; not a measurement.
{"formula": "CaAl9ZrO15(BO3)", "space_group": "P6_3/m", "property": "pair of antisites", "of": {"defect": "B and Zr on each other's sites", "ends_as": "another defect, in which an exchanged atom lies far from the site that it was given", "charge": 0}, "method": {"name": "r²SCAN supercell, relaxed in a fixed cell", "program": "dft", "known_error": "It wasn't checked against measurement; in our tests larger cells changed it by up to 0.52 eV, and may change it by more where the two atoms aren't neighbours or leave their sites."}, "notes": ["Two nearby atoms of unlike elements, from among Al, B, Ca and Zr, were exchanged in a supercell of 120 atoms that repeats every 8.7 Å, and all atoms were relaxed in the fixed cell.", "Only the neutral defect was calculated, though in a crystal with a gap a charged one may cost less.", "An element's sites are numbered in the order in which the structure lists them.", "The remaining notes are on the crystal's structure and ground state.", "The gap in r²SCAN is typically 20 to 30% too narrow, by our tests."], "caution": "Some of these results are doubtful; see the notes after them.", "structure": {"cell": {"a": 8.723, "c": 8.463}, "sites": [["Ca", "2b", 0, 0, 0], ["Al", "6h", 0.005, 0.3371, 0.25], ["Al", "12i", 0.0182, 0.3614, 0.5782], ["Zr", "2c", "1/3", "2/3", 0.25], ["B", "2d", "2/3", "1/3", 0.25], ["O", "6h", 0.1098, 0.781, 0.25], ["O", "6h", 0.5525, 0.3987, 0.25], ["O", "12i", 0.1071, 0.8071, 0.5821], ["O", "12i", 0.118, 0.5229, 0.0927]], "relaxed_in": "r²SCAN", "starting_structure": "a calculated one from the Materials Project"}, "values": {"energy_to_exchange_two_nearby_atoms_eV": 2.12}, "ground_state": {"method": "r²SCAN", "program": "dft", "energy_above_hull_meV_per_atom": 0, "magnetic_order": "none"}, "notes_on_the_results": {"notes": ["The cheapest pair is B–Zr (4.23 Å), whose exchange takes 2.12 eV.", "The exchanged Zr ends 1.5 Å and the exchanged B ends 1.3 Å from the site that it was given, so the energy is that of what the swap turns into, and not of a plain pair of antisites. The distances that shorten by 0.4 Å or more, to under 3.6 Å, are 3 O–Zr from 3.34 to 2.16 Å, 3 B–O from 2.13 to 1.39 Å, 3 O–Zr from 3.14 to 2.67 Å, 3 Al–Zr from 4.05 to 3.28 Å, 3 Ca–O from 3.30 to 2.88 Å, 3 Al–B from 3.88 to 3.10 Å and 10 more, which may include new bonds. In all, 1 B and 1 Zr move by 1.3 to 1.5 Å.", "The crystal's gap in r²SCAN is 5.46 eV, and the swap leaves no level deep in it, and no free electrons or holes. Its filled levels lie up to about 0.3 eV above the valence band.", "A learned potential (PET-OMat) gave DFT its first guesses. It finds the crystal itself ready to distort, which may be its own error, so it didn't look for other minima, and one may be lower. Also relaxed: Al2–Zr (3.29 Å), 0.81 eV higher; Al1–Zr (2.87 Å), 1.05 eV higher. Further pairs were relaxed only with that potential, which puts Ca–Zr (5.46 Å), Al1–B (2.93 Å), Al2–B (3.07 Å) and 3 more higher, though it can misrank them.", "The remaining notes are on the crystal's structure and ground state.", "The crystal's relaxation began in space group P6_3 with 60 atoms in the primitive cell, and ended within 0.03 Å of the higher symmetry of space group P6_3/m."]}, "run_times": {"this_property": ["The learned potential PET-OMat, relaxations of a supercell with an antisite pair (120 atoms, 9 defect positions): 2.2 min on 16 vCPUs (Intel Xeon).", "r²SCAN relaxation in a fixed cell, 4 runs (120 atoms, 18 k-points): from 50 s to 81 s (both of those: 6 steps) on 16 vCPUs (AMD EPYC), summing to 4.3 min.", "r²SCAN single point, 8 runs: from 10 s (60 atoms, 36 k-points) to 1.8 min (120 atoms, 18 k-points, spin-polarised) on 16 vCPUs (AMD EPYC), summing to 8.4 min.", "Together these used 4.0 vCPU-hours.", "Its runs, timed or not, include those on the perfect crystal."]}}